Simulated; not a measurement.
{"formula": "YMgIn2", "space_group": "P4/mmm", "property": "relaxed structure and formation energy", "method": {"name": "r²SCAN", "program": "dft", "known_error": "On alloys and other crystals with few anions or none in our tests, it missed measured formation enthalpies by 0.05 eV per atom and volumes by 1.5% on average. Its competing phases and elements may have used one too. Put on one zero, their energies agreed within 0.13 meV per atom in nine of ten, but about one magnetic run in fifty ended in another state."}, "notes": ["A learned potential took the relaxation's first steps, and DFT finished it. No distortion of lower symmetry was looked for, except any that an order of spins or orbitals brings, so the crystal may be unstable against one.", "The hull is built from a list of measured and predicted phases of these elements, in the same method. Most of those were relaxed by a learned potential and then loosely by DFT, which in a few left the potential's cell as it was.", "In our tests the cohesive energies of 22 transition metals missed by 0.4 eV per atom on average, and a compound carries its elements' errors in proportion.", "The states at the Fermi level are averaged over about 0.1 eV.", "The formation energy is relative to hcp Y (ferromagnetic in r²SCAN, unlike the real metal; the moments lower that metal by about 40 meV per Y atom), hcp Mg and tetragonal In.", "Our list of phases has no other structure of this formula, so none was compared."], "structure": {"cell": {"a": 4.622, "c": 4.486}, "sites": [["Y", "1a", 0, 0, 0], ["Mg", "1c", 0.5, 0.5, 0], ["In", "2e", 0, 0.5, 0.5]], "relaxed_in": "r²SCAN", "before_relaxation": {"source": "a calculated one from the Alexandria database", "space_group": "P4/mmm", "cell": {"a": 4.634, "c": 4.516}, "sites": [["Y", "1a", 0, 0, 0], ["Mg", "1c", 0.5, 0.5, 0], ["In", "2e", 0, 0.5, 0.5]]}}, "values": {"formation_energy_eV_per_atom": -0.517, "energy_above_hull_meV_per_atom": 0, "cohesive_energy_eV_per_atom": 3.17, "band_gap_eV": 0.0, "states_at_fermi_level_per_eV_per_atom": 0.29, "unenhanced_sommerfeld_coefficient_mJ_per_K2_per_mol_of_atoms": 0.69, "density_g_per_cm3": 5.94, "volume_Å3_per_atom": 23.96, "magnetic_order": "none", "dimensions_of_bonding": 3, "is_polar": false, "nearest_neighbours_Å": {"Mg–In": 3.22, "Y–In": 3.22}, "neighbours": {"Y": "8 In at 3.22 Å and 4 Mg at 3.27 Å [cuboctahedron]", "Mg": "8 In at 3.22 Å and 4 Y at 3.27 Å [cuboctahedron]", "In": "4 Y at 3.22 Å, 4 Mg at 3.22 Å and 4 In at 3.27 Å [cuboctahedron]"}, "lowest_mixture_of_other_formulas": [{"formula": "YMg2In3", "space_group": "Cmmm", "share_of_atoms": 0.375, "formation_energy_eV_per_atom": -0.375, "structure_is_from": "Alexandria"}, {"formula": "YMgIn", "space_group": "P-62m", "share_of_atoms": 0.375, "formation_energy_eV_per_atom": -0.524, "structure_is_from": "the Materials Project"}, {"formula": "YIn3", "space_group": "Pm-3m", "share_of_atoms": 0.25, "formation_energy_eV_per_atom": -0.528, "structure_is_from": "the Materials Project"}], "energy_above_that_mixture_meV_per_atom": -48}, "notes_on_the_results": {"notes": ["The relaxed crystal is itself among the listed phases, one from Alexandria.", "No lower state came from starting with parallel or opposed spins."]}, "run_times": {"relaxation_and_ground_state": ["The learned potential PET-MAD, first guess at the structure, which DFT may not use (4 atoms): 11 s on 4 vCPUs (AMD EPYC).", "r²SCAN single point, 10 runs: from 5 s (4 atoms, 392 k-points, light settings) to 12 s (8 atoms, 160 k-points, spin-polarised, light settings) on 4 vCPUs (AMD EPYC), summing to 85 s.", "r²SCAN relaxation (4 atoms, 384 k-points, 5 steps): 14 s on 4 vCPUs (AMD EPYC).", "r²SCAN relaxation (4 atoms, 2,178 k-points, 4 steps): 10 s on 16 vCPUs (AMD EPYC).", "r²SCAN single point with band energies (4 atoms, 432 k-points, bands at 210 k-points): 12 s on 4 vCPUs (AMD EPYC).", "Together these used 11 vCPU-minutes."]}}